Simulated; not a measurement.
{"formula": "Tl5CrBr8", "space_group": "Cmmm", "property": "effective masses", "method": {"name": "r²SCAN+U+rVV10 without spin–orbit coupling or phonons, as the bare bands' conductivity masses, averaged over each edge's carriers at 300 K", "program": "The DFT code and BoltzTraP2 26.3.1"}, "notes": ["A carrier's mass is the harmonic mean over directions.", "The distance to the next band is the least at one k-point, among the states within 0.1 eV of the edge.", "Spin–orbit coupling on its heavy atoms can change the masses markedly.", "The moments are held in their order, which a real crystal may have lost at 300 K. Another order, even of nearly the same energy, can halve or double a heavy mass.", "Values are capped at 50 mₑ. A heavier mass is only rough, and the interpolation's noise can make it far too light.", "These masses can depend strongly on the U, and with the same U two codes differed by a quarter in one of our tests. Real carriers in such a crystal may hop as small polarons, which are left out.", "The remaining notes are on the crystal's structure and ground state.", "In our tests on five chlorides and bromides, the gap in r²SCAN with a U was up to 1.5 eV too narrow.", "r²SCAN+U+rVV10 can choose the wrong magnetic order, or give one to a crystal that really has none."], "caution": "Some of these results are doubtful; see the notes after them.", "structure": {"cell": {"a": 9.174, "b": 12.782, "c": 9.185}, "sites": [["Tl", "2a", 0, 0, 0], ["Tl", "8m", 0.25, 0.25, 0.2463], ["Cr", "2d", 0, 0, 0.5], ["Br", "4i", 0, 0.2615, 0], ["Br", "4j", 0, 0.1989, 0.5], ["Br", "8o", 0.1976, 0, 0.3066]], "relaxed_in": "r²SCAN+U+rVV10 (U = 1 eV on Cr)", "starting_structure": "a calculated one, made by putting other elements into a structure from the Materials Project or the Crystallography Open Database and relaxing it with the learned potential PET-OMat"}, "values": {"electron_mass_mₑ": 35, "electron_masses_by_direction_mₑ": {"along a": 14, "along b": "over 50", "along c": "over 50"}, "electron_density_of_states_mass_mₑ": 9.1, "effective_density_of_conduction_states_at_300_K_per_cm3": 6.9e+20, "distance_to_the_next_conduction_band_of_its_spin_eV": 0.02, "hole_mass_mₑ": 1.2, "hole_masses_by_direction_mₑ": {"along a": 0.87, "along b": 1.1, "along c": 2.7}, "hole_density_of_states_mass_mₑ": 2.3, "effective_density_of_valence_states_at_300_K_per_cm3": 9e+19, "distance_to_the_next_valence_band_of_its_spin_eV": 0.0}, "ground_state": {"method": "r²SCAN+U+rVV10", "program": "dft", "energy_above_hull_meV_per_atom": 76, "magnetic_order": "antiferromagnetic"}, "notes_on_the_results": {"notes": ["Electrons: 14.1 mₑ along a, 89 along b and 360 along c, with a harmonic mean of 35.3. Their density-of-states mass, with all bands and valleys, is 9.09 mₑ. At the edge's own wavevector, the next band of its spin lies 0.13 eV higher. Among the states within 0.1 eV of the edge, that vertical distance falls to about 0.02 eV.", "The magnetic cell is twice as large as the crystal's primitive cell. That folds the bands, so the next band can be the same one, brought from another wavevector.", "The remaining notes are on the crystal's structure and ground state.", "The spins lie 7.9 Å or more apart and hardly couple, so they would be paramagnetic at all but the lowest temperatures."], "on_the_method": {"known_error": "We have no test on magnets or on bands as narrow as its electrons', whose masses depend strongly on the functional and the U, and whose real carriers often hop as small polarons."}}, "run_times": {"this_property": ["r²SCAN+U+rVV10 single point with band energies, 6 runs (28 atoms, 32 k-points, spin-polarised): from 44 s (bands at 17 k-points) to 4.5 min (bands at 320 k-points) on 16 vCPUs, summing to 13 min.", "BoltzTraP2, band interpolation and Boltzmann transport (28 atoms, 12 bands, 416 irreducible k-points): 6 s on 4 vCPUs (AMD EPYC).", "Together these used 3.4 vCPU-hours."]}}